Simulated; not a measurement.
{"formula": "P2Te2S9", "space_group": "Cc", "property": "spin–orbit splittings at the band edges", "method": {"name": "r²SCAN with spin–orbit coupling", "program": "dft", "known_error": "In our tests on 11 semiconductors with no atom heavier than tellurium, r²SCAN's split-off energies were typically 5% under the measured ones (in Carrier and Wei, arXiv:cond-mat/0403409), while its gaps are usually too narrow, and its spin splittings have had only one test against measurement (Sakano et al., arXiv:1205.3005)."}, "notes": ["The bands, and so the gap, were made self-consistent with spin–orbit coupling, with no atom moved.", "Coordinates of k are in the reciprocal axes of the conventional cell.", "The remaining notes are on the crystal's structure and ground state.", "The gap in r²SCAN+rVV10 is typically 20 to 30% too narrow, by our tests."], "structure": {"cell": {"a": 6.777, "b": 16.405, "c": 11.543, "beta": 100.61}, "sites": [["P", "4a", 0, 0.1048, 0], ["P", "4a", 0.0895, 0.1822, 0.6116], ["Te", "4a", 0.3804, 0.2143, 0.3243], ["Te", "4a", 0.4237, 0.012, 0.5578], ["S", "4a", 0.0376, 0.1822, 0.436], ["S", "4a", 0.0514, 0.4159, 0.8929], ["S", "4a", 0.1015, 0.2245, 0.9933], ["S", "4a", 0.1328, 0.2988, 0.6866], ["S", "4a", 0.1326, 0.0745, 0.1666], ["S", "4a", 0.1574, 0.0285, 0.899], ["S", "4a", 0.2098, 0.4017, 0.4382], ["S", "4a", 0.3771, 0.1347, 0.6743], ["S", "4a", 0.3857, 0.373, 0.1913]], "relaxed_in": "r²SCAN+rVV10", "starting_structure": "a calculated one from the Open Quantum Materials Database"}, "values": {"r²SCAN_gap_without_the_coupling_eV": 1.48, "r²SCAN_gap_with_the_coupling_eV": 1.43, "valence_top_at": "Γ", "conduction_bottom_at": "near k = (0.47, 0.41, −0.03)", "valence_spin_splitting_meV": 0, "valence_spin_splitting_coefficient_α_eV_Å": 0.07, "conduction_spin_splitting_meV": 20, "conduction_spin_splitting_coefficient_α_eV_Å": 0.23}, "ground_state": {"method": "r²SCAN+rVV10", "program": "dft", "energy_above_hull_meV_per_atom": 56, "magnetic_order": "none"}, "notes_on_the_results": {"notes": ["Without the coupling, neither edge is a threefold level that lies clear of the other bands, so no split-off energy is given.", "Spins at the valence edge: the band's two branches lie within 1 meV of each other. Near Γ they part by 2αk, with a linear coefficient α of 0.07 eV Å along [0 1 0], under 0.05 along [1 0 −3], and next to nothing at right angles to both. The spins mix Rashba's pattern with Dresselhaus's. Their component along any one axis makes up at most 80% of their squared length, with each direction of k weighted by its splitting squared. Rashba's pattern makes up 82% of the spins' squared length, with the same weights.", "Spins at the conduction edge: the band's two branches lie 20 meV apart. The edge lies 0.051 Å⁻¹ from the zone-boundary point k = (0.5, 0.5, 0), where time reversal makes them meet, and 5.5 meV lower than the band there. Near that point they part by 2αk, with a linear coefficient α of 0.23 eV Å roughly along [3 1 1], 0.09 roughly along [2 −1 −3], and next to nothing at right angles to both. The spins mix Rashba's pattern with a radial one. Their component along any one axis makes up at most 88% of their squared length, with each direction of k weighted by its splitting squared. But the spin–orbit field that splits the branches keeps less to one axis than the spins do, since they follow it more fully along some axes than along others. The field's share, which is the largest α² over the sum of α² along α's three principal axes, is 84%, and counts as the overall share. Rashba's pattern makes up 48% of the spins' squared length, with the same weights."]}, "run_times": {"this_property": ["r²SCAN single point (26 atoms, 16 k-points): 23 s on 4 vCPUs (AMD EPYC).", "r²SCAN single point (26 atoms, 72 k-points): 19 s on 16 vCPUs (AMD EPYC).", "r²SCAN single point with band energies, 2 runs (26 atoms, 16 k-points): 21 s (bands at 43 k-points) and 23 s (bands at 46 k-points) on 16 vCPUs (AMD EPYC).", "r²SCAN+SOC single point with band energies (26 atoms, 16 k-points, with a search for the band edges over many further k-points): 1.9 min on 16 vCPUs (AMD EPYC).", "Together these used 50 vCPU-minutes."]}}